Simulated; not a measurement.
{"formula": "LiPtRhO4", "space_group": "Imma", "property": "band gap", "method": {"name": "HSE06, without phonons or spin–orbit coupling, but for the values that name the coupling", "program": "dft", "known_error": "In our tests on 13 compounds of Ru, Rh or Os without moments, to which it gave under 2.3 eV, HSE06's gap was always wider than the measured one, by 0.35 eV on average."}, "notes": ["If this gap lies between the filled and the empty d levels of Pt and Rh, excitations within that shell can absorb light far below it.", "The change that spin–orbit coupling makes to the gap is from HSE06 made self-consistent with it.", "Coordinates of k are in the reciprocal axes of the conventional cell."], "structure": {"cell": {"a": 6.04, "b": 6.11, "c": 8.597}, "sites": [["Li", "4e", 0, 0.25, 0.6328], ["Pt", "4a", 0, 0, 0], ["Rh", "4c", 0.25, 0.25, 0.25], ["O", "8h", 0, 0.0247, 0.2353], ["O", "8i", 0.2215, 0.25, 0.0119]], "relaxed_in": "r²SCAN", "starting_structure": "a calculated one from the Alexandria database"}, "values": {"band_gap_eV": 2.82, "gap_type": "direct", "valence_top_at": "zone-boundary point k = (0, 0, 1)", "conduction_bottom_at": "zone-boundary point k = (0, 0, 1)", "least_direct_gap_eV": 2.82, "band_gap_with_spin_orbit_eV": 2.9, "least_direct_gap_with_spin_orbit_eV": 2.9}, "ground_state": {"method": "r²SCAN", "program": "dft", "energy_above_hull_meV_per_atom": 0, "band_gap_eV": 1.45, "band_gap_with_spin_orbit_eV": 1.5, "magnetic_order": "none"}, "run_times": {"this_property": ["HSE06 single point with band energies, 2 runs (14 atoms): 9 s (3×3×3 k-mesh, bands at 1 k-point) and 17 s (5×5×5 k-mesh, bands at 7 k-points) on 16 vCPUs.", "HSE06+SOC single point with band energies (14 atoms, 3×3×3 k-mesh, bands at 1 k-point): 32 s on 16 vCPUs (AMD EPYC).", "Together these used 15 vCPU-minutes."]}}